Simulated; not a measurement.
{"formula": "AgInO2", "space_group": "R-3m", "property": "an insulator's gap by self-consistent GW, with excitons in the screening", "method": {"name": "QSGW with the vertex, starting from the crystal as relaxed in r²SCAN", "program": "VASP 6.6.1; our DFT code", "as_run": ["QSGW with the vertex, by VASP on top of our DFT code's G₀W₀, on the structure that r²SCAN relaxed in our DFT code, without spin–orbit coupling or phonons. Starting from HSE06, the levels and orbitals are iterated in both G and the screening, first plainly and then with the attraction between electrons and holes in the screening."], "by_quantity": ["band gap, least direct gap: QSGW with the vertex"], "in_general": "Quasiparticle self-consistent GW, with a vertex that adds the attraction between electrons and holes to its screening, and so removes most of plain QSGW's excess. A like method missed measured gaps by 0.3 eV on average over 101 crystals (Großmann and colleagues, 2025). Spin–orbit coupling and phonons, which both narrow gaps, are left out. Our DFT code calculates the first step and VASP the further cycles. Our own scripts extrapolate the first step in plane waves and k-points, add the cycles' change, corrected for their coarse mesh, and interpolate onto denser bands.", "caveats": ["The vertex's step is from 32 k-points, with 18 filled bands and 17 empty ones. The numerical error is about ±0.20 eV, its largest part from the vertex's bands and cycles."]}, "notes": ["QSGW with the vertex, by VASP on top of our DFT code's G₀W₀, on the structure that r²SCAN relaxed in our DFT code, without spin–orbit coupling or phonons. Starting from HSE06, the levels and orbitals are iterated in both G and the screening, first plainly and then with the attraction between electrons and holes in the screening.", "The attraction between electrons and holes makes the electrons screen more strongly, and that is what narrows the gap."], "structure": {"cell": {"a": 3.284, "c": 18.951}, "sites": [["Ag", "3a", 0, 0, 0], ["In", "3b", 0, 0, 0.5], ["O", "6c", 0, 0, 0.11]], "relaxed_in": "r²SCAN", "starting_structure": "a measured one from the Crystallography Open Database"}, "values": {"band_gap_by_QSGW_with_the_vertex_in_eV": 2.43, "least_direct_gap_by_QSGW_with_the_vertex_in_eV": 3.5}, "notes_on_the_results": {"notes": ["Band gap by QSGW with the vertex: 2.43 eV, indirect, from a point near k = (0.27, 0.35, 1.04) to Γ. The least direct gap is 3.50 eV, at Γ. Here k is in the reciprocal axes of the conventional cell.", "Between the two edge states HSE06 gives a gap of 1.65 eV, one step of GW from it gives 2.28, QSGW gives 2.86 and QSGW with the vertex gives 2.43.", "Spin–orbit coupling changes r²SCAN's gap by under 0.02 eV, which isn't included."], "on_the_method": {"uncertainty_of_the_calculation": {"band gap": "0.2 eV"}}}, "run_times": {"this_calculation": ["Our DFT code, G₀W₀@HSE06 quasiparticle energies with their ground state (4 atoms, 196 k-points, 156 bands, 100 eV screening cutoff): 20 s on 4 vCPUs (AMD EPYC).", "Our DFT code, G₀W₀@HSE06 quasiparticle energies with their ground state (4 atoms, 400 k-points, 156 bands, 100 eV screening cutoff): 16 s on 16 vCPUs (AMD EPYC).", "Our DFT code, G₀W₀@r²SCAN quasiparticle energies with their ground state, 4 runs (4 atoms, 16 k-points): from 3 s (156 bands, 100 eV screening cutoff) to 13 s (1,098 bands, 400 eV screening cutoff) on 4 vCPUs (AMD EPYC), summing to 27 s.", "Our DFT code, r²SCAN single point with band energies, 2 runs (4 atoms, 400 k-points): 4 s (bands at 69 k-points) and 4 s (bands at 2 k-points) on 4 vCPUs (AMD EPYC).", "Our DFT code, r²SCAN+SOC single point with band energies (4 atoms, 256 k-points, with a search for the band edges over many further k-points): 6 s on 4 vCPUs (AMD EPYC)."]}}